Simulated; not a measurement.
{"formula": "MoSeS", "space_group": "P-3m1", "property": "doping limits", "method": {"name": "r²SCAN+rVV10 supercells of the charged native defects, at one k-point, corrected for their size, and set against HSE06's band edges", "program": "VASP 6.6.1, with our DFT code for the band edges and the permittivity, and pydefect 0.10.1 for the correction", "known_error": "Where two crystals' limits differed by 0.75 eV or more, the one with the lower value had reached the higher measured carrier density in 26 of 26 p-type pairs, mostly against three oxides, and 36 of 47 n-type ones, and in wide gaps the limits can be too hopeful by 0.7 eV or more."}, "notes": ["The limits are from vacancies of Mo, Se and S; interstitial Mo, Se and S; the antisites S on Mo, Se on Mo, Mo on S and Mo on Se. Net charges are in brackets, with any spin. With its electrons paired, each is taken at its usual charges, or, if it has none, at growing charges of both signs, up to one that is too great for it, and beyond 4 only as far as its ions' full charges lead. Unpaired electrons are tried where one of those states has a level for them. A listed state needn't be the defect's stable one anywhere in the gap, and at a high charge may include carriers that the host traps beside it. The supercell has 54 atoms, and its images lie 9.7 Å apart. There, at one mean-value k-point, away from Γ, VASP relaxed 77 defect structures with PBEsol, and then, with r²SCAN+rVV10, each defect's best at each charge that it held. A relaxation stops, often at its first step in the second functional, once it is predicted to gain under 4 meV more in the first or 8 meV in the second, and that gain is counted. One that runs out of steps may have up to 50 meV left. The size correction (after Kumagai and Oba) uses a static permittivity of 6.3 to 15.8 by axis.", "A limit is the Fermi level at which the first of these native defects costs nothing, and says nothing of whether a dopant dissolves or is shallow."], "caution": "The crystal's structure or ground state is in some doubt; see the notes after the results.", "structure": {"cell": {"a": 3.238, "c": 12.775}, "sites": [["Mo", "2d", "1/3", "2/3", 0.2401], ["Se", "2d", "1/3", "2/3", 0.6276], ["S", "2d", "1/3", "2/3", 0.8791]], "relaxed_in": "r²SCAN+rVV10", "starting_structure": "a calculated one from the Open Quantum Materials Database"}, "values": {"host_band_gap_eV": 1.26, "p_type_limit_above_valence_band_eV": -1.22, "n_type_limit_below_conduction_band_eV": -1.0, "growth_for_these_limits": "the best for each doping"}, "ground_state": {"method": "r²SCAN+rVV10", "program": "our DFT code", "energy_above_hull_meV_per_atom": 10, "magnetic_order": "none"}, "notes_on_the_results": {"notes": ["Aligned by the mean electrostatic potential, HSE06's valence-band top lies 0.25 eV below r²SCAN+rVV10's, and its conduction-band bottom 0.18 eV above r²SCAN+rVV10's, whose gap is 0.83 eV with the supercell's settings. The chemical potentials are bounded by the crystal's competing phases, calculated in our DFT code with r²SCAN+rVV10 at 0 K. Any lower form of its own formula is ignored. These energies put the crystal 10 meV per atom above its competing phases of other formulas, which is within the functional's error, so it is taken as level with them, which narrows the chemical potentials' range or fixes them.", "p-type limit: −1.22 eV, counted from the valence-band top into the gap, and so inside the band. Only with the Fermi level there would interstitial Mo (3+, spin 3/2) cost nothing. This is with chemical potentials, counted from the elements at 0 K, of −2.27 eV for Mo, 0.00 eV for Se and −0.35 eV for S, in equilibrium with elemental Se, solid MoS₂ from the Materials Project and solid Mo₃Se₄S₂ from our own calculations. The limit depends on how stable solid Mo₃Se₄S₂ really is, for which only a predicted structure was used.", "In that growth, with the Fermi level at the valence-band top, the formation energies, in the order in which the donors would pin it, are 3.65 eV for interstitial Mo (3+, spin 3/2), 5.12 eV for interstitial Mo (4+), 4.08 eV for interstitial Mo (2+, spin 2), 8.01 eV for Mo on S (3+, spin 1/2), 7.38 eV for Mo on S (2+), 7.96 eV for Mo on Se (2+), 5.07 eV for interstitial Mo (+, spin 3/2), 6.21 eV for Mo on S (+, spin 1/2) and 6.94 eV for Mo on Se (+, spin 1/2). Where a defect costs more at a greater charge, by these energies it never takes that charge with the Fermi level in the gap. For a lower form of Mo on S (3+, spin 1/2) there is only a rough estimate from PBEsol, by which it would pin the Fermi level later. Interstitial Mo (3+, spin 3/2) has 6 S at 2.45 Å.", "n-type limit: −1.00 eV, counted from the conduction-band bottom into the gap, and so inside the band. Only with the Fermi level there would the Se vacancy (2−) and the Mo vacancy (4−, spin 1) cost nothing. This is with chemical potentials, counted from the elements at 0 K, of −1.17 eV for Mo, −0.55 eV for Se and −0.90 eV for S, in equilibrium with solid MoS₂ from the Materials Project and solid Mo₃Se₄S₂ from our own calculations. The limit depends on how stable solid Mo₃Se₄S₂ really is, for which only a predicted structure was used.", "In that growth, with the Fermi level at the conduction-band bottom, the formation energies, in the order in which the acceptors would pin it, are 2.00 eV for the Se vacancy (2−), 4.00 eV for the Mo vacancy (4−, spin 1), 2.34 eV for the S vacancy (2−), 3.87 eV for the Mo vacancy (3−, spin 3/2), 3.34 eV for interstitial S (2−), 3.53 eV for interstitial Se (2−), 1.82 eV for the Se vacancy (−, spin 1/2), 2.14 eV for the S vacancy (−, spin 1/2), 4.52 eV for Se on Mo (2−), 4.91 eV for S on Mo (2−), 6.34 eV for Mo on S (2−), 3.95 eV for interstitial S (−, spin 1/2), 4.09 eV for interstitial Se (−, spin 1/2), 4.59 eV for Se on Mo (−, spin 1/2), 4.82 eV for Mo on S (−, spin 3/2), 5.03 eV for S on Mo (−, spin 1/2) and 5.84 eV for Mo on Se (−, spin 1/2). Where a defect costs more at a greater charge, by these energies it never takes that charge with the Fermi level in the gap. Around the Se vacancy (2−), its 3 nearest Mo (at first 2.52 Å away) move about 0.05 Å inwards.", "The S vacancy (2+), the S vacancy (+), the Se vacancy (2+), the Se vacancy (+), interstitial Mo (5+), S on Mo (2+), S on Mo (+), Se on Mo (2+), Se on Mo (+), Mo on S (4+), Mo on Se (4+) and Mo on Se (3+) are left out, since each doesn't hold that charge here, and takes electrons from the valence band or from distant atoms. The Mo vacancy (5−), S on Mo (4−), S on Mo (3−), Se on Mo (4−), Se on Mo (3−), Mo on S (4−), Mo on S (3−) and Mo on Se (2−) are left out, since each doesn't hold that charge here, and gives electrons to the conduction band or to distant atoms. Whether a defect holds a charge was tested only in PBEsol or r²SCAN, so a state that is left out might be held with the Fermi level between r²SCAN's band edge and HSE06's. Both limits lie beyond r²SCAN's own band edges, so such a state could pin the Fermi level sooner. A hole or an electron in a wide orbital that is made of a band's own states is taken to move with that band's edge from r²SCAN to HSE06. The formation energies above include that change, which is 0.50 eV for Mo on S (2+), 1.26 eV for Mo on S (3+, spin 1/2), 1.00 eV for Mo on Se (2+), 0.25 eV for Mo on Se (+, spin 1/2), 0.36 eV for Mo on S (2−) and 0.36 eV for Mo on Se (−, spin 1/2). Far inside a band, a charge state that wasn't calculated can form first. So may one that the defect doesn't hold at the band's edge. Such a limit can therefore be too hopeful, by up to about 1 eV.", "The remaining notes are on the crystal's structure and ground state.", "At its size, the gap in r²SCAN+rVV10 is typically 20 to 40% too narrow, by our tests, and can be under half the real one."]}, "run_times": {"this_property": ["Our DFT code, r²SCAN single point, 2 runs (6 atoms): 5 s (98 k-points) and 9 s (432 k-points) on 4 vCPUs.", "Our DFT code, r²SCAN single point with band energies, 3 runs (6 atoms, 225 k-points): from 5 s (bands at 21 k-points) to 13 s (bands at 179 k-points) on 4 vCPUs (AMD EPYC), summing to 26 s.", "Our DFT code, HSE06 single point with band energies (6 atoms, 225 k-points, bands at 1 k-point): 59 s on 16 vCPUs (AMD EPYC).", "Our DFT code, HSE06 single point (6 atoms, 225 k-points): 38 s on 16 vCPUs (AMD EPYC).", "Our DFT code, r²SCAN single point with band energies (6 atoms, 225 k-points, bands at 4 k-points): 6 s on 4 vCPUs (AMD EPYC).", "Our DFT code, r²SCAN DFPT Γ-point phonons, permittivity and Born charges with their ground state (6 atoms, 225 k-points, further k-points of its own for the field's response): 25 s on 16 vCPUs (AMD EPYC).", "pydefect, finite-size charge corrections, 111 runs: 2 to 3 s each on 4 vCPUs, summing to 3.8 min.", "Its runs, timed or not, include those on the perfect crystal, and any on an element, but not those behind its hull of competing phases."]}}